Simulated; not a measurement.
{"formula": "C18H12Lu2O14", "space_group": "P-1", "property": "surface energy and band edges", "of": {"face": "(1 1 0)", "termination": "half a plane of H2O2, with H at 0.25 Å, half a plane of H2O2 at 0.68 Å and 2 C at 1.29 Å beneath it as cut"}, "method": {"name": "r²SCAN+rVV10 on a slab, with HSE06 for the band edges that are marked so", "program": "dft", "known_error": "In our tests on ten faces, ionisation energies were on average 0.4 eV off in HSE06 and 0.8 in r²SCAN, and up to 1.1 and 1.7 too low (MgO), and seven faces' affinities 0.3 and 0.4 eV off on average, and up to 0.9 and 1.2; the surface energy is untested."}, "notes": ["The band edges are the crystal's own, and leave out the face's states in the gap.", "The cut isn't flat, but goes round some atoms.", "The cut breaks 2.0 Lu–O (2.26 Å) bonds per nm², besides 4.0 H···O (1.70 to 1.71 Å) hydrogen bonds, for the two new faces together.", "The slab is bare and stoichiometric. A learned potential (PET-OMat) chose its cut and starting positions, from which r²SCAN+rVV10 relaxed it, with its middle held. A reconstruction may have been missed.", "The remaining notes are on the crystal's structure and ground state.", "The gap in r²SCAN+rVV10 is typically 20 to 30% too narrow, by our tests."], "caution": "Some of these results are doubtful; see the notes after them.", "values": {"surface_energy_J_per_m2": 0.39, "ionisation_energy_eV": 6.99, "electron_affinity_eV": 3.7, "ionisation_energy_hse06_eV": 7.69, "electron_affinity_hse06_eV": 3.36, "gap_at_face_eV": 2.43, "filled_surface_states_above_valence_top_eV": 0.86, "tensile_surface_stress_averaged_over_directions_N_per_m": 0.4, "outer_atoms_move_out_from_slab_middle_A": {"O": 0.05, "H": -0.13}}, "structure": {"cell": {"a": 6.957, "b": 7.426, "c": 10.077, "alpha": 74.88, "beta": 71.67, "gamma": 87.99}, "sites": [["Lu", "2i", 0.1886, 0.2836, 0.4863], ["H", "2i", 0.228, 0.4101, 0.1489], ["H", "2i", 0.182, 0.8046, 0.0889], ["H", "2i", 0.3398, 0.3887, 0.8959], ["H", "2i", 0.276, 0.6606, 0.332], ["H", "2i", 0.4314, 0.8085, 0.8497], ["H", "2i", 0.4937, 0.5859, 0.333], ["C", "2i", 0.0639, 0.4905, 0.8565], ["C", "2i", 0.126, 0.4659, 0.7077], ["C", "2i", 0.1281, 0.4477, 0.0839], ["C", "2i", 0.1913, 0.4373, 0.9415], ["C", "2i", 0.212, 0.9886, 0.2794], ["C", "2i", 0.3222, 0.8888, 0.0496], ["C", "2i", 0.3602, 0.997, 0.1339], ["C", "2i", 0.4176, 0.9285, 0.5575], ["C", "2i", 0.4613, 0.8909, 0.9161], ["O", "2i", 0.0317, 0.5374, 0.6193], ["O", "2i", 0.1117, 0.8344, 0.3485], ["O", "2i", 0.198, 0.1291, 0.3273], ["O", "2i", 0.2471, 0.9887, 0.6062], ["O", "2i", 0.2672, 0.357, 0.6723], ["O", "2i", 0.3583, 0.5502, 0.3346], ["O", "2i", 0.4707, 0.7638, 0.5921]], "relaxed_in": "r²SCAN+rVV10", "starting_structure": "a measured one from the Crystallography Open Database", "slab": {"atoms": 230, "thickness_A": 23.7, "surface_cell": {"a": 10.0, "b": 10.08, "gamma": 91.4}}}, "ground_state": {"method": "r²SCAN+rVV10", "program": "dft", "energy_above_hull_meV_per_atom": 130, "magnetic_order": "none"}, "notes_on_the_results": {"notes": ["Relaxing moves H atoms by up to 1.2 Å, so the values are of a face that has rearranged, and may no longer end as it was cut."]}, "run_times": {"this_property": ["The learned potential PET-OMat, first guess at the structure, which DFT may not use (46 atoms): 16 s on 4 vCPUs (Intel Xeon).", "The learned potential PET-OMat, screening and relaxations of candidate slabs, 8 runs: from 11 s (at most 128 atoms) to 30 min (at most 200 atoms, 8 faces) on 16 vCPUs (AMD EPYC), summing to 84 min.", "r²SCAN+rVV10 relaxation in a fixed cell, 2 runs (4 k-points, cell with vacuum): 1.7 min (138 atoms, 16 steps) and 2.1 min (230 atoms, 11 steps) on 16 vCPUs (AMD EPYC).", "r²SCAN+rVV10 single point, 20 runs: from 6 s (46 atoms, 24 k-points) to 20 min (230 atoms, 36 k-points, cell with vacuum) on 16 vCPUs, summing to 58 min.", "r²SCAN+rVV10 single point with band energies, 3 runs: from 6 s (46 atoms, 12 k-points, bands at 1 k-point) to 3.2 min (230 atoms, 6 k-points, bands at 14 k-points, cell with vacuum) on 16 vCPUs (AMD EPYC), summing to 3.4 min.", "HSE06 single point with band energies (46 atoms, 12 k-points, bands at 3 k-points): 63 s on 16 vCPUs (Intel Xeon).", "HSE06 single point (138 atoms, 4 k-points, cell with vacuum): 2.8 min on 16 vCPUs (AMD EPYC).", "Together these used 41 vCPU-hours.", "These runs were for 5 cuts of its faces together."]}}